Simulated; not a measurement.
{"formula": "V7Ga3H2", "space_group": "Cmmm", "property": "orbital make-up of the electronic states", "method": {"name": "r²SCAN, with Löwdin's projections of the states", "program": "our DFT code", "known_error": "In our tests on 61 crystals, our DFT code and VASP agreed within 0.05 eV on a centre and 1 point on a share nine times in ten, but another choice of orbitals often changes a share by 10 to 60% of itself, and typically moves a centre by 0.1 eV, or by 0.3 for an early metal's d and 0.7 for a metal's p."}, "notes": ["Our DFT code projects the states on free atoms' orbitals, made orthogonal by Löwdin's method, and our own script averages over energy, so counts and shares are approximate.", "A shell's centre is the mean energy of the middle 80% of its filled states, over all its element's atoms, and its marks are the means around their 10% and 90% points. Its count includes its share of the bonds, so a formally empty shell has one too.", "Energies are from the Fermi level, and states are counted down to −12 eV, or −17 for V 3d, Ga 4s and Ga 4p. A shell may have gaps between its marks, so its centre is a mean and needn't be a level. Weight in a distant band can pull a mark far out, and the centre too.", "Densities of states are of both spins, and are converged to about 5%, except beside narrow peaks and in dips. Those at the Fermi level are averaged over about 0.1 eV, so beside a steep edge they take in its tail.", "The rest of the states lies in shells that aren't named, such as most elements' outer s, or in no orbital, as between the atoms. Most metals' empty p shells aren't projected on, so their neighbours' counts and shares take in part of that weight."], "structure": {"cell": {"a": 3.678, "b": 19.923, "c": 3.782}, "sites": [["V", "2a", 0, 0, 0], ["V", "4i", 0, 0.2026, 0], ["V", "4i", 0, 0.3983, 0], ["V", "4j", 0, 0.0989, 0.5], ["Ga", "2c", 0.5, 0, 0.5], ["Ga", "4j", 0, 0.3031, 0.5], ["H", "4i", 0, 0.0989, 0]], "relaxed_in": "r²SCAN", "starting_structure": "a calculated one from the Open Quantum Materials Database"}, "values": {"filled_shells": {"V 3d": {"electrons_per_atom": 4.0, "centre_eV": -1.73, "lower_mark_eV": -4.7, "upper_mark_eV": -0.4}, "Ga 4s": {"electrons_per_atom": 1.1, "centre_eV": -7.38, "lower_mark_eV": -9.3, "upper_mark_eV": -4.8}, "Ga 4p": {"electrons_per_atom": 2.6, "centre_eV": -3.14, "lower_mark_eV": -6.5, "upper_mark_eV": -1.2}, "H 1s": {"electrons_per_atom": 1.1, "centre_eV": -7.71, "lower_mark_eV": -9.2, "upper_mark_eV": -5.6}}, "states_at_the_fermi_level_per_eV_per_atom": 0.48, "mean_states_per_eV_per_atom_in_ranges_from_the_fermi_level": {"−1.5 to 0 eV": 0.8, "−0.3 to 0 eV": 0.56, "0 to 0.3 eV": 0.47, "0 to 1.5 eV": 0.86}, "shares_at_the_fermi_level_percent": {"V 3d": 88, "Ga 4p": 7, "Ga 4s": 1, "the rest": 5}, "states_at_the_fermi_level_per_eV_per_atom_of_its_element": {"V 3d": 0.73, "Ga 4s": 0.012, "Ga 4p": 0.13, "H 1s": 0.003}}, "ground_state": {"method": "r²SCAN", "program": "our DFT code", "energy_above_hull_meV_per_atom": 0, "magnetic_order": "none"}, "notes_on_the_results": {"notes": ["Within 1.5 eV of the Fermi level the density of states, per eV and atom and averaged over about 0.1 eV, is highest (1.53) at the upper end of that range. Within 1.5 eV of the Fermi level it is lowest (0.45) at +0.15 eV."]}, "run_times": {"this_property": ["Our DFT code, r²SCAN single point with density of states (12 atoms, 900 k-points, 5,508-point k-mesh for the density of states): 2.3 min on 16 vCPUs (Intel Xeon)."]}}